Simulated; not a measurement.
{"formula": "CaCoN3", "space_group": "C2/m", "property": "surface energy and band edges", "of": {"face": "(0 1 0)", "termination": "CaCoN3, with CaCoN3 at 1.84 Å beneath it as cut"}, "method": {"name": "r²SCAN on a slab", "program": "dft", "known_error": "Magnets with a gap are untested, and on ten faces of other crystals ionisation energies were on average 0.8 eV too low in r²SCAN and 0.4 eV off in HSE06, and up to 1.7 and 1.1 too low."}, "notes": ["The band edges given are the crystal's own.", "The surface stress is rough: in our test on one face of a metal, it went from 0.8 to 1.9 N/m with the mesh and the thickness.", "The moments are sizes, for each element's outermost atoms, however deep those lie. Each is within a sphere whose radius is about 0.4 of its atom's shortest bond, so a change in that bond at the face changes the value by that alone.", "The cut breaks 10.0 Ca–N (2.39 to 2.58 Å) bonds per nm², for the two new faces together.", "The slab's atoms weren't shaken in DFT, so any distortion that orders the orbitals at the face may have been missed. In our tests with a U on six faces whose ions have a choice of orbitals, shaking lowered two surface energies, by 12 and 23%.", "The slab is bare and stoichiometric. A learned potential (PET-OMat) chose its cut and starting positions, from which r²SCAN relaxed it, with its middle held. A reconstruction may have been missed.", "The remaining notes are on the crystal's structure and ground state.", "r²SCAN can choose the wrong magnetic order, or give one to a crystal that really has none."], "caution": "Some of these results are doubtful; see the notes after them.", "values": {"surface_energy_J_per_m2": 0.63, "ionisation_energy_eV": 2.96, "electron_affinity_eV": 2.48, "work_function_eV": 2.92, "gap_at_face_eV": 0.0, "tensile_surface_stress_averaged_over_directions_N_per_m": 0.1, "outer_atoms_move_out_from_slab_middle_A": {"N": {"least": -0.19, "greatest": -0.03}, "Co": 0.02, "Ca": -0.24}, "moment_within_spheres_of_topmost_atoms_μB": {"Co": 1.02}, "their_moment_within_spheres_in_the_crystal_μB": {"Co": 1.19}}, "structure": {"cell": {"a": 11.216, "b": 3.69, "c": 7.451, "beta": 107.27}, "sites": [["Ca", "4i", 0.1752, 0, 0.3034], ["Co", "4i", 0.4557, 0, 0.3474], ["N", "4i", 0.3524, 0, 0.9481], ["N", "4i", 0.3769, 0, 0.5298], ["N", "4i", 0.3906, 0, 0.1108]], "relaxed_in": "r²SCAN", "starting_structure": "a calculated one from the Open Quantum Materials Database", "slab": {"atoms": 180, "thickness_A": 16.6, "surface_cell": {"a": 7.45, "b": 21.43, "gamma": 87.9}}}, "ground_state": {"method": "r²SCAN", "program": "dft", "energy_above_hull_meV_per_atom": 29, "magnetic_order": "antiferromagnetic"}, "notes_on_the_results": {"notes": ["Those differ slightly, which adds to the error of any difference between the runs, and can by itself fail a check.", "The slab was started in the crystal's magnetic order, and no other was tried, but the spins of some Co atoms near a face turned over.", "The slab has no gap. That may be because its faces have states of their own, but also because its d or f electrons have filled other orbitals than in the crystal, so all its values are doubtful.", "A calculation of the band edges in HSE06 failed, since the slab's spins changed in one of its runs.", "Another cut of this face, which the learned potential puts about as low or lower, wasn't calculated to the end or failed a check.", "The remaining notes are on the crystal's structure and ground state.", "Without a U, the gap in r²SCAN of a compound with moments on an open d shell can be several times too narrow."]}, "run_times": {"this_property": ["The learned potential PET-OMat, first guess at the structure, which DFT may not use (20 atoms): 10 s on 4 vCPUs (AMD EPYC).", "The learned potential PET-OMat, screening and relaxations of candidate slabs, 5 runs: from 13 s (at most 96 atoms) to 9.1 min (at most 96 atoms, 10 faces) on 16 vCPUs, summing to 24 min.", "r²SCAN relaxation in a fixed cell, 8 runs (spin-polarised, cell with vacuum): from 97 s (40 atoms, 12 k-points, 10 steps) to 17 min (120 atoms, 6 k-points, 8 steps) on 16 vCPUs (Intel Xeon), summing to 77 min.", "r²SCAN relaxation in a fixed cell (180 atoms, 10 k-points, spin-polarised, cell with vacuum, 7 steps): 17 min on 32 vCPUs (Intel Xeon).", "r²SCAN single point, 15 runs (spin-polarised): from 9 s (20 atoms, 100 k-points) to 25 min (180 atoms, 24 k-points, cell with vacuum) on 16 vCPUs, summing to 77 min.", "r²SCAN single point with band energies, 4 runs (spin-polarised): from 16 s (20 atoms, 36 k-points, bands at 1 k-point) to 4.1 min (60 atoms, 20 k-points, bands at 29 k-points, cell with vacuum) on 16 vCPUs, summing to 8.3 min.", "HSE06 single point with band energies (20 atoms, 36 k-points, bands at 6 k-points, spin-polarised): 83 s on 16 vCPUs (Intel Xeon).", "HSE06 single point, 2 runs (spin-polarised, cell with vacuum): 7.3 min (40 atoms, 9 k-points) and 8.4 min (80 atoms, 4 k-points) on 16 vCPUs (Intel Xeon).", "HSE06 single point (120 atoms, 3 k-points, spin-polarised, cell with vacuum): 27 min on 32 vCPUs (Intel Xeon).", "r²SCAN relaxation in a fixed cell (120 atoms, 6 k-points, spin-polarised, cell with vacuum, 10 steps): 3.9 h on 16 vCPUs (Intel Xeon).", "HSE06 single point, with its SCF unconverged, 2 runs (120 atoms, 3 k-points, spin-polarised, cell with vacuum): 49 to 85 min each on 32 vCPUs (Intel Xeon).", "Together these used 212 vCPU-hours.", "These runs were for 4 cuts of its faces together."]}}